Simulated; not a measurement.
{"material": "amorphous SiO₂/largely crystalline HfO₂ with an oxide layer of 75% Sm and 25% Rb", "family": "dipole layers between amorphous silica and largely crystalline hafnia", "design": {"dopant": "Rb", "codopant": "Sm", "share": 75}, "added_cations_1e14_per_cm2": {"Rb": 1.81, "Sm": 5.44}, "method": "Learned potentials made this structure. NEP89 quenched the two films, and PET-MAD relaxed them, and then, with every mass set to 25 u, melted the middle of the stack at 5000 K, held it at 3200 K for 4.5 ps, cooled it to 1400 K in 9 ps and then to 100 K, and relaxed it. r²SCAN in our DFT code at 500 eV (PAW, Γ point, dipole correction) then relaxed it for up to 12 steps, towards 0.12 eV/Å. Atoms tagged 0 stayed where the potentials put them, and those tagged 2 moved as one body. The undoped stacks' and crystalline oxides' values were calculated beforehand in our DFT code, with the same PAW files. A threshold shift is the vacuum step of a blank, which is the same stack with a layer of HfO₂, less this stack's. The learned potential is poor for open 4f shells, so it melted Y in place of Sm, and only the DFT relaxation tells the two apart. There Sm is trivalent, with its 4f electrons held in the core, so their levels are left out of the gap.", "check_against_measurements": "This method missed its check: for six elements, differences between mean shifts were 0.32 V off, where 0.25 was allowed and predicting no change gives 0.44. That supports a large change's direction, and not its size. The other quantities are unchecked. No measured shift was compared for Rb. No measured shift was compared for Sm.", "limits": "There is no silicon channel, gate metal or fixed charge, and the layer was put at the interface by hand. The potentials have no explicit long-range electrostatics. PET-MAD's energies favour large dipoles more than r²SCAN's do, so it probably exaggerates differences between layers. The slab's free faces can set its gap. The melt's height is fixed by an assumed volume for each oxide, which the added thickness mostly repeats.", "note": "This is one small glass. Its step scatters from glass to glass by 0.6 to 1.2 V, depending on the layer, so only the mean of many is a prediction. A state's shares are as our DFT code divides it among the atoms, and another division would give other shares.", "caution": "Some of these results are doubtful; see the notes after them.", "zero_of_the_shifts": "The blank only adds HfO₂ to HfO₂, which should shift nothing, yet its vacuum step lies 0.26 ± 0.05 V from that of the stack with no layer, for an unknown cause. So the zero of these shifts is unsure by about that much, and those from the blank were mostly more negative than the measured ones.", "threshold_shift_of_all_cells_V": {"mean": -0.799, "standard_error": 0.088, "cells": 126, "mean_from_the_stack_with_no_layer": -0.53}, "r2SCAN": {"vacuum_step_hafnia_less_silica_eV": -0.433, "slab_gap_eV": 4.254, "highest_filled_state_shares": {"O": 0.95, "Si": 0.0, "Hf": 0.03, "Rb": 0.0, "Sm": 0.02}, "lowest_empty_state_shares": {"O": 0.39, "Si": 0.0, "Hf": 0.6, "Rb": 0.0, "Sm": 0.0}, "threshold_shift_V": -0.856, "largest_force_left_eV_per_angstrom": 1.3, "dopants": {"Rb": {"effective_coordination_number": 5.5, "oxygen_bond_angstrom": 3.045, "share_of_its_oxygens_on_Si": 0.77, "share_of_its_oxygens_on_Hf": 0.31}, "Sm": {"effective_coordination_number": 5.49, "oxygen_bond_angstrom": 2.331, "share_of_its_oxygens_on_Si": 0.38, "share_of_its_oxygens_on_Hf": 0.62}}, "Si_O_Si_bridges": 43, "oxygens_on_one_Si": 10, "O_O_bonds": 0}, "structure_from_the_learned_potentials": {"cell_angstrom": [10.5, 10.5, 29.0], "elements": "O O O Si O Si Si Si Si O O O Si O O Si O O Si O Si O O Si O Si O Si O Si O O O O O Si O O Si O Si O O O O O O Si O O O O O O O Si O Si Si Si Si O Si O O O O O Si O O O O Hf O Hf Hf O O O O O O O O O Hf Hf O O O Hf O Hf O O O O Hf O Hf O O O Hf O Hf Hf O O O O Hf Hf Hf O Hf Hf O Hf O O O Hf Hf Hf O O O Hf O Hf O O O O O O O O Hf O O O O O O Rb O O O Sm O Sm O O Sm O Sm Sm Sm Rb", "tags": "101001111001011111000011000010001111110101010010000100011110101101010100221221221222211121211122222122112111212212211112111122121221112121111222111111111111111111", "positions_angstrom": [[2.325, 5.208, 10.321], [8.64, 5.703, 7.421], [2.112, 9.798, 8.99], [5.654, 4.928, 6.611], [6.681, 10.021, 8.72], [6.054, 0.949, 9.026], [0.066, 3.817, 13.142], [1.54, 6.404, 11.171], [1.399, 4.687, 9.065], [6.353, 4.644, 8.057], [8.553, 8.902, 7.302], [1.127, 3.122, 12.055], [1.719, 0.686, 8.402], [9.746, 1.963, 10.667], [6.445, 6.805, 12.021], [8.591, 9.882, 13.293], [4.784, 0.663, 10.008], [10.099, 9.719, 13.873], [2.967, 1.622, 5.832], [2.766, 3.223, 5.522], [8.082, 9.222, 8.8], [2.188, 3.916, 7.89], [7.76, 7.944, 9.82], [0.811, 1.762, 11.116], [8.873, 7.211, 5.274], [7.969, 4.474, 8.267], [9.904, 9.843, 5.261], [2.728, 4.519, 6.475], [10.431, 6.067, 11.1], [0.227, 0.651, 5.802], [0.451, 7.987, 6.643], [4.494, 1.259, 5.339], [9.226, 4.09, 12.169], [9.018, 10.216, 9.677], [8.203, 4.721, 9.848], [2.759, 8.38, 9.234], [1.584, 1.728, 9.649], [6.158, 9.363, 11.378], [8.563, 2.838, 5.88], [1.045, 0.421, 11.898], [8.208, 5.837, 5.85], [7.213, 1.702, 9.934], [2.876, 1.287, 7.427], [3.638, 9.787, 12.113], [8.455, 3.114, 7.493], [5.592, 3.574, 5.745], [0.379, 5.209, 13.91], [9.53, 8.482, 6.089], [0.432, 0.506, 7.418], [6.58, 5.996, 5.803], [1.726, 0.815, 5.14], [1.733, 7.812, 10.366], [4.114, 5.325, 6.736], [0.811, 6.047, 8.429], [7.326, 1.817, 5.464], [7.187, 8.108, 11.379], [5.249, 7.764, 14.357], [4.651, 9.742, 10.905], [6.022, 6.504, 13.66], [1.43, 6.865, 7.177], [8.526, 0.957, 10.639], [1.761, 5.754, 6.026], [9.592, 4.704, 10.715], [0.087, 3.977, 9.63], [8.563, 4.352, 5.194], [2.164, 6.786, 12.581], [5.712, 1.647, 7.578], [4.242, 8.539, 9.823], [5.797, 2.002, 6.007], [8.385, 8.495, 12.409], [2.737, 7.598, 7.808], [9.898, 2.016, 5.498], [8.224, 2.979, 22.046], [9.697, 9.978, 23.431], [4.534, 8.028, 19.228], [9.699, 2.978, 23.431], [1.86, 8.228, 22.328], [6.942, 8.266, 20.207], [0.493, 4.726, 23.798], [2.973, 6.478, 22.043], [9.093, 2.694, 19.004], [5.694, 6.48, 21.849], [8.552, 1.23, 23.859], [3.301, 4.728, 23.857], [8.222, 6.482, 22.047], [6.538, 1.254, 19.96], [5.481, 3.153, 19.474], [3.025, 8.061, 17.864], [0.492, 8.229, 23.801], [7.313, 6.459, 18.273], [5.693, 9.979, 21.85], [5.609, 9.909, 19.665], [4.029, 0.302, 19.014], [0.64, 6.448, 19.79], [0.446, 2.978, 21.843], [5.741, 1.228, 23.806], [2.975, 2.979, 22.042], [8.552, 8.231, 23.86], [4.447, 2.977, 23.433], [1.211, 3.417, 17.961], [7.11, 1.23, 22.335], [3.3, 1.229, 23.856], [3.747, 6.471, 16.806], [3.863, 9.427, 16.682], [7.112, 4.729, 22.333], [6.747, 9.65, 17.886], [5.819, 6.477, 19.705], [0.51, 9.82, 19.662], [0.444, 9.977, 21.844], [6.861, 4.66, 20.183], [0.444, 6.479, 21.844], [8.553, 4.731, 23.858], [8.325, 8.334, 18.367], [7.108, 8.23, 22.336], [1.862, 4.727, 22.328], [1.202, 1.221, 20.109], [2.888, 4.713, 17.705], [3.695, 0.979, 17.126], [9.732, 5.033, 19.618], [4.444, 9.978, 23.434], [1.786, 8.221, 20.224], [6.747, 3.21, 17.956], [1.724, 4.677, 20.249], [8.278, 4.541, 18.344], [1.861, 1.229, 22.327], [9.698, 6.479, 23.431], [9.254, 8.094, 16.612], [5.742, 4.728, 23.803], [3.954, 2.857, 18.118], [4.445, 6.477, 23.433], [5.696, 2.978, 21.849], [0.598, 2.726, 16.098], [9.789, 7.936, 19.65], [1.419, 9.422, 17.924], [3.3, 8.228, 23.855], [4.496, 5.052, 19.204], [0.492, 1.229, 23.799], [5.376, 1.061, 16.161], [2.342, 4.334, 15.838], [9.225, 10.198, 18.806], [0.391, 3.096, 19.736], [2.972, 9.979, 22.044], [8.221, 9.98, 22.047], [5.74, 8.228, 23.808], [4.891, 5.339, 13.648], [7.554, 10.099, 14.501], [10.232, 2.744, 14.285], [7.151, 2.854, 14.364], [9.252, 4.595, 16.617], [1.672, 6.404, 18.109], [7.422, 6.122, 14.411], [5.842, 9.441, 15.634], [1.711, 8.26, 14.965], [7.963, 1.227, 17.855], [8.262, 0.574, 12.192], [9.745, 1.325, 16.555], [1.704, 9.117, 12.825], [1.943, 1.239, 16.064], [3.023, 6.243, 14.645], [0.341, 9.756, 15.974], [9.372, 6.254, 15.205], [5.109, 4.547, 10.903]]}, "structure_after_r2SCAN": {"cell_angstrom": [10.5, 10.5, 29.0], "elements": "O O O Si O Si Si Si Si O O O Si O O Si O O Si O Si O O Si O Si O Si O Si O O O O O Si O O Si O Si O O O O O O Si O O O O O O O Si O Si Si Si Si O Si O O O O O Si O O O O Hf O Hf Hf O O O O O O O O O Hf Hf O O O Hf O Hf O O O O Hf O Hf O O O Hf O Hf Hf O O O O Hf Hf Hf O Hf Hf O Hf O O O Hf Hf Hf O O O Hf O Hf O O O O O O O O Hf O O O O O O Rb O O O Sm O Sm O O Sm O Sm Sm Sm Rb", "tags": "101001111001011111000011000010001111110101010010000100011110101101010100221221221222211121211122222122112111212212211112111122121221112121111222111111111111111111", "positions_angstrom": [[2.218, 5.198, 10.353], [8.64, 5.703, 7.421], [2.107, 9.805, 8.979], [5.654, 4.928, 6.611], [6.681, 10.021, 8.72], [6.1, 0.952, 9.035], [0.108, 3.511, 12.986], [1.409, 6.46, 11.113], [1.356, 4.672, 9.06], [6.353, 4.644, 8.057], [8.553, 8.902, 7.302], [1.282, 2.957, 11.978], [1.719, 0.686, 8.402], [9.84, 1.775, 10.82], [6.256, 6.603, 11.604], [8.722, 9.474, 13.171], [4.84, 0.682, 10.038], [10.278, 9.258, 13.539], [2.967, 1.622, 5.832], [2.766, 3.223, 5.522], [8.082, 9.222, 8.8], [2.188, 3.916, 7.89], [7.78, 7.872, 9.699], [0.934, 1.57, 11.132], [8.873, 7.211, 5.274], [7.969, 4.474, 8.267], [9.904, 9.843, 5.261], [2.728, 4.519, 6.475], [10.314, 6.074, 11.037], [0.227, 0.651, 5.802], [0.451, 7.987, 6.643], [4.494, 1.259, 5.339], [9.27, 3.982, 12.11], [9.069, 10.162, 9.651], [8.172, 4.678, 9.846], [2.739, 8.39, 9.227], [1.615, 1.714, 9.641], [6.242, 9.25, 11.272], [8.563, 2.838, 5.88], [1.314, 0.252, 11.887], [8.208, 5.837, 5.85], [7.288, 1.627, 9.989], [2.876, 1.287, 7.427], [3.973, 9.943, 12.344], [8.455, 3.114, 7.493], [5.592, 3.574, 5.745], [0.499, 4.857, 13.755], [9.53, 8.482, 6.089], [0.432, 0.506, 7.418], [6.58, 5.996, 5.803], [1.726, 0.815, 5.14], [1.656, 7.789, 10.248], [4.114, 5.325, 6.736], [0.811, 6.047, 8.429], [7.326, 1.817, 5.464], [7.127, 7.898, 11.212], [4.688, 7.222, 13.794], [4.728, 9.755, 10.949], [5.616, 6.068, 13.088], [1.43, 6.865, 7.177], [8.582, 0.824, 10.696], [1.761, 5.754, 6.026], [9.564, 4.671, 10.678], [0.044, 3.924, 9.595], [8.563, 4.352, 5.194], [1.997, 6.847, 12.529], [5.712, 1.647, 7.578], [4.171, 8.581, 9.92], [5.797, 2.002, 6.007], [8.265, 8.116, 12.355], [2.737, 7.598, 7.808], [9.898, 2.016, 5.498], [7.891, 2.148, 21.539], [9.364, 9.147, 22.924], [4.229, 7.26, 18.618], [9.366, 2.147, 22.924], [1.527, 7.397, 21.82], [6.624, 7.438, 19.733], [0.16, 3.895, 23.291], [2.64, 5.647, 21.536], [8.798, 1.898, 18.459], [5.361, 5.649, 21.342], [8.219, 0.398, 23.352], [2.968, 3.897, 23.35], [7.889, 5.65, 21.54], [6.279, 0.427, 19.52], [5.217, 2.27, 19.01], [2.685, 7.283, 17.026], [0.16, 7.398, 23.294], [6.915, 5.671, 17.83], [5.36, 9.148, 21.343], [5.298, 9.09, 19.177], [3.846, -0.376, 18.467], [0.393, 5.634, 19.276], [0.114, 2.146, 21.336], [5.408, 0.397, 23.299], [2.642, 2.148, 21.535], [8.22, 7.4, 23.352], [4.114, 2.146, 22.926], [0.981, 2.583, 17.424], [6.778, 0.399, 21.828], [2.967, 0.398, 23.349], [3.597, 5.546, 16.351], [3.882, 8.682, 16.126], [6.779, 3.898, 21.826], [6.52, 8.857, 17.482], [5.392, 5.688, 19.192], [0.262, 9.004, 19.204], [0.111, 9.146, 21.337], [6.53, 3.832, 19.686], [0.112, 5.648, 21.337], [8.221, 3.9, 23.351], [7.979, 7.478, 18.018], [6.776, 7.399, 21.829], [1.529, 3.896, 21.82], [0.897, 0.416, 19.628], [2.677, 3.887, 17.291], [3.668, 0.18, 16.553], [9.47, 4.237, 19.067], [4.111, 9.147, 22.927], [1.458, 7.389, 19.768], [6.428, 2.404, 17.46], [1.438, 3.855, 19.715], [7.911, 3.76, 17.916], [1.528, 0.398, 21.82], [9.365, 5.648, 22.923], [8.759, 7.215, 16.18], [5.409, 3.897, 23.296], [3.739, 2.036, 17.556], [4.112, 5.646, 22.926], [5.364, 2.147, 21.342], [0.75, 1.776, 15.561], [9.511, 7.138, 19.202], [1.344, 8.797, 17.561], [2.967, 7.397, 23.348], [4.153, 4.165, 18.802], [0.16, 0.398, 23.291], [5.42, 0.288, 15.704], [2.32, 3.331, 15.37], [9.131, 9.312, 18.003], [0.084, 2.273, 19.189], [2.639, 9.148, 21.536], [7.888, 9.148, 21.54], [5.408, 7.397, 23.301], [4.64, 4.789, 12.903], [7.906, 9.548, 14.582], [10.184, 2.362, 13.99], [6.446, 2.69, 14.207], [8.583, 3.956, 16.098], [1.414, 5.586, 17.576], [6.89, 5.763, 14.04], [5.907, 8.584, 15.148], [1.717, 7.474, 15.191], [7.7, 0.454, 17.097], [8.305, 0.24, 12.187], [9.793, 0.6, 16.123], [2.108, 9.138, 13.209], [1.996, 0.207, 15.244], [2.763, 5.446, 14.228], [-0.18, 8.9, 15.867], [8.945, 5.555, 14.721], [4.68, 3.896, 10.398]]}, "notes_on_the_results": {"known_limit": "Where our DFT code holds a lanthanide's 4f shell in the core, it uses pslibrary's PAW files with an added f projector. That projector was set by agreement with VASP, so a repeat in VASP isn't wholly independent. "}, "run_times": ["melt and quench of 2 cells with the learned potential PET-MAD, 64 runs (162 atoms): 2,104 to 6,999 s each on 4 vCPUs (AMD EPYC, Intel Xeon).", "r²SCAN relaxation in our DFT code, 127 runs (162 atoms): 196 to 1,359 s each on 16 vCPUs (AMD EPYC, Intel Xeon).", "HSE06 single point in our DFT code, 4 runs (162 atoms): 490 to 1,117 s each on 16 vCPUs (AMD EPYC, Intel Xeon)."]}